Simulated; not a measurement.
{"formula": "BiPuCl6", "space_group": "R-3", "property": "effective masses", "method": {"name": "r²SCAN+rVV10 without spin–orbit coupling or phonons, as the bare bands' conductivity masses, averaged over each edge's carriers at 300 K", "program": "The DFT code and BoltzTraP2 26.3.1"}, "notes": ["A carrier's mass is the harmonic mean over directions.", "The distance to the next band is the least at one k-point, among the states within 0.1 eV of the edge.", "The masses are averaged over magnetic domains.", "A density-of-states mass is that of one band with both spins which would hold as many carriers.", "The moments are held in their order, which a real crystal may have lost at 300 K. Another order, even of nearly the same energy, can halve or double a heavy mass.", "Values are capped at 50 mₑ. A heavier mass is only rough, and the interpolation's noise can make it far too light.", "In reality an actinide's 5f bands are much changed by spin–orbit coupling and by correlation, which are left out, so the figures for any edge that is made of them are only a rough guide.", "Coordinates of k are in the reciprocal axes of the conventional cell.", "The remaining notes are on the crystal's structure and ground state.", "A partly filled 5f shell has several states in r²SCAN, and a calculation can end in one that is up to 0.1 eV per atom above the lowest, with another gap and another ranking of the magnetic orders.", "r²SCAN puts the filled 5f levels of plutonium too high and the empty ones too low, so the real gap may be much wider than r²SCAN's, as it was by 1.5 to 2 eV in our tests of three dioxides.", "The ground state's two gaps alone don't show whether spin–orbit coupling has inverted the bands.", "With spin–orbit coupling a gap in r²SCAN+rVV10 is usually too narrow, unless the bands are inverted, so it needn't be nearer the real one than the gap without.", "r²SCAN+rVV10 can choose the wrong magnetic order, or give one to a crystal that really has none."], "caution": "Some of these results are doubtful; see the notes after them.", "structure": {"cell": {"a": 6.553, "c": 18.723}, "sites": [["Bi", "3a", 0, 0, 0], ["Pu", "3b", 0, 0, 0.5], ["Cl", "18f", 0.0004, 0.3204, 0.2505]], "relaxed_in": "r²SCAN+rVV10", "starting_structure": "a calculated one from the Alexandria database"}, "values": {"electron_mass_mₑ": 7.5, "electron_masses_by_direction_mₑ": {"in the ab plane": 8.3, "along c": 6.1}, "electron_density_of_states_mass_mₑ": 4.4, "effective_density_of_conduction_states_at_300_K_per_cm3": 2.3e+20, "conduction_bottom_at": "zone-boundary point k = (0, 0.5, 1)", "distance_to_the_next_conduction_band_of_its_spin_eV": 0.0, "distance_to_the_conduction_bottom_of_the_other_spin_eV": 1.39, "hole_mass_mₑ": "over 50", "hole_masses_by_direction_mₑ": {"in the ab plane": "over 50", "along c": "over 50"}, "hole_density_of_states_mass_mₑ": 22, "effective_density_of_valence_states_at_300_K_per_cm3": 2.7e+21, "valence_top_at": "zone-boundary point k = (0.5, 0, 0.5)", "distance_to_the_next_valence_band_of_its_spin_eV": 0.15, "distance_to_the_valence_top_of_the_other_spin_eV": 1.85}, "ground_state": {"method": "r²SCAN+rVV10", "program": "dft", "energy_above_hull_meV_per_atom": 59, "magnetic_order": "ferromagnetic", "kind_of_order_is_decided_in_this_method": false}, "notes_on_the_results": {"notes": ["Holes, whose edge lies at the zone-boundary point k = (0.5, 0, 0.5): 610 mₑ in the ab plane and 2100 along c, with a harmonic mean of 800. Their density-of-states mass, that of one band with both spins which would hold as many carriers as all their valleys do, is 22.4 mₑ. At the edge's own wavevector, the next band of its spin lies 0.19 eV lower. Among the states within 0.1 eV of the edge, that vertical distance falls to about 0.15 eV. The other spin's edge lies about 1.85 eV lower.", "HSE06 puts the valence top at zone-boundary point k = (0, 0, 1.5), so the holes' masses may differ from these.", "The gap of these bands, 1.00 eV, is well under HSE06's, 3.28, so their edges may be other states than the real ones, or have other shapes.", "The remaining notes are on the crystal's structure and ground state.", "The ground state's moments on plutonium are the spins alone, without the orbital moments that spin–orbit coupling brings. The real moments on plutonium, and their order, may be quite different, or they may vanish.", "The magnetic order is undecided, since the lowest states are too close to rank with confidence.", "A distortion to a lower symmetry strains the crystal by up to 0.5% and shifts atoms by up to 0.01 Å, which is averaged out in the structure that is given."], "on_the_method": {"known_error": "We have no test on magnets or on bands as narrow as its electrons' and holes', whose masses depend strongly on the functional, and whose real carriers often hop as small polarons."}}, "run_times": {"this_property": ["r²SCAN+rVV10 single point with band energies, 4 runs (8 atoms, 180 k-points, spin-polarised): from 68 s (bands at 148 k-points) to 2.6 min (bands at 320 k-points) on 16 vCPUs (Intel Xeon), summing to 6.9 min.", "BoltzTraP2, band interpolation and Boltzmann transport (8 atoms, 5 bands, 416 irreducible k-points): 6 s on 4 vCPUs (Intel Xeon).", "Together these used 1.9 vCPU-hours."]}}